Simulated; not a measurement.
{"property": "capture of carriers at a defect's level", "host": "β-Ga₂O₃", "formula": "Ga2O3", "space_group": "C2/m", "defect": "C on a site of O next to Si on a site of Ga", "symbol": "C_O–Si_Ga", "level": "(0/-1)", "lies_on": "site 1 of Ga's 2 kinds (4 O at a mean 1.84 Å in the crystal) and site 2 of O's 3 kinds (4 Ga at a mean 2.01 Å in the crystal)", "method": "Every value is calculated by DFT, and not measured, in our plane-wave PAW DFT code. Each is under its method's name: the screened hybrid HSE06; DD-r²SCAN, which is r²SCAN with a share of 1/ε∞ = 0.265 of unscreened exact exchange; the middle-range hybrid HISS; or plain r²SCAN, whose gap is too narrow. The cell has 170 sites, on r²SCAN's lattice, with one mean-value k-point and smooth cutoffs centred on 510 eV (HSE06 and HISS) and 540 eV (DD-r²SCAN and r²SCAN). Each charge's start came from a search of many sites, shapes and spins in r²SCAN and HSE06, on an earlier build. HSE06 relaxed those starts. To find two states that a downhill path joins, one charge's structure is then given the other charge and relaxed. Each method relaxed both states at those spins, and followed each along the line through the minima, with closed shells kept unpolarised. Lower electronic states were searched for at both minima's structures, and not at the other points. The points take a looser SCF tolerance than the default, which moved a test's energy by under 0.2 meV. Where the carrier leaves its orbital on the defect, the difference of the two curves is extended as a straight line. Levels have Kumagai and Oba's correction (Phys. Rev. B 89, 195205), and count from that method's own band edges. The ions beyond the cell are added, as a second vibration that a point charge displaces, to the relaxation energies, Huang–Rhys factors, light, barriers and cross-sections. Cross-sections follow Alkauskas, Yan and Van de Walle (Phys. Rev. B 90, 075202), on each method's anharmonic curves. All take HSE06's electron–phonon coupling with the bands within 26 meV of the edge, uncorrected for the cell's charge, and a point charge's Sommerfeld factor at HSE06's harmonic mean mass. That analysis is by our own code. There is no spin–orbit coupling, dispersion term, vibrational entropy or narrowing of the gap by vibrations.", "lab_check": {"result": "This kind missed most of the marks that were set before it was compared with measurements. Only its levels passed. The figures are HSE06's, mostly for Si, Ge and GaN, and no gate oxide or silicon nitride was checked.", "levels": "Passed in HSE06 and DD-r²SCAN, and missed in the other two. 55 of 57 were found, and missed by 0.13 eV on average (10% of the gap), and by up to 0.67. DD-r²SCAN's missed by 0.13, HISS's by 0.18 and r²SCAN's by 0.28. Differences within a host missed by 0.14 eV, which is 90% of their mean size, though those over 0.2 eV had the right sign in 93% of pairs. The only three in oxides (Ga₂O₃ and ZnO) were all about 0.4 eV too shallow (34 to 71% of their depth). HSE06's gaps of GaN and AlN are 8% too narrow, and the other hybrids' 5 to 16% too wide. Oxides' gaps may be further off.", "relaxation_energies": "Missed. 20 were too large by 0.17 eV on average (53% of the measured mean), as an offset and not a factor, and the other hybrids' were larger still. In GaN about 0.07 eV of that comes from how the measured ones are defined. Changes within a host were good to 28%, and those over 0.1 eV had the right sign in 96% of pairs. Ten phonon energies were 37% too low, largely as they leave out the ions beyond the cell.", "light": "Missed. All 16 energies were too low, by 0.45 eV on average (17%; DD-r²SCAN's missed by 12% and HISS's by 11%) and by up to 1.3 in ZnO, though changes over 0.2 eV within a host all had the right sign. Ten widths in GaN were within 11% on average, but their order was unreliable.", "cross_sections": "Missed badly. 30 of 44 got a value. The 16 that release under three times their relaxation energy were off by a median factor of 10, and by up to 10⁵. The other 14 were off by a median factor of about 6,000, and by up to 10¹⁰ or more, nearly all too low, as were all 7 at attractive centres.", "barriers": "Missed. The cross-sections' own had a value for only 11, which missed by 0.02 eV on average, or as much as their size. Of the 16 classical barriers on the curves, 8 were under 0.1 eV, and the rest were 0.12 to 2.3 eV. So a high barrier or a small cross-section here doesn't show that the real capture is slow."}, "known_error": "A random sample, of 69 levels of 25 defects, was repeated in HSE06 in a cell about twice as large, at one k-point. In gaps over 2 eV the levels moved by 0.3% of the gap on average, the relaxation energies by 1.5% of their mean and the barriers by 5% of theirs. In narrower gaps those were 1.3%, 7% and 27%, the last mostly in a few cases. Cross-sections typically moved under twofold, but at worst by over 10⁵ (in Ge). By the later, fuller set of those repeats, about one in nine distances between the minima, and one in seven Huang–Rhys factors, moved by 10% or more. Searching 26 crossings in all coordinates changed their barriers by about 20% of their mean, and lowered 5 by over 0.1 eV. In a small cell, VASP's HSE06 repeated 172 sums of the two relaxation energies to 0.3% of their mean in the wider gaps, and to 0.5% in the narrower. In one more it ended in another electronic state, and was 55% higher. A barrier that rests on an extended curve is rough. Searching 61 defects again, with three times the random moves, found a lower state at 7 of their 183 stable charges (4%).", "definitions": "Q is the mass-weighted distance along the straight line from the higher charge's minimum (x = 0) to the lower's (x = 1). A charge's relaxation energy is its energy at the other's structure above its own minimum. Its phonon energy is from the cell's curvature along Q about that minimum, and its Huang–Rhys factor counts the phonons in its relaxation. A barrier on the curves is the least classical energy at which the two states meet, with the carrier at its band's edge. Tunnelling or a crossing off the line can make a real activation energy far lower, and a repulsive centre's field adds to it. Marcus's is (released − λ)²/4λ, for the mean relaxation energy λ, where the two are within twofold. A capture is inverted if it releases more than the final charge's relaxation energy. Light's energies are vertical ones, between the level and that band's edge. They're given where they lie in the gap and both charges keep the carrier on the defect, and don't show that it glows. A width is at half height, for a Gaussian. It takes one vibration along the line for all those in the cell, and so is narrower than they would give wherever soft and stiff ones both take part. A cross-section is for direct capture by many phonons alone, into one final structure, and is the coefficient over √(3kT/m), with the density-of-states mass. It leaves out capture through excited or hydrogen-like states, other vibrations, Auger capture and light, so a real one can be far larger. The carrier is taken to be in its band, though many oxides trap holes by themselves. A host's atom between the sites, with an empty site beside it, has sometimes just swung aside by about 1 Å, with its bonds whole. A small v is a vacancy.", "notes_with_values_in_HSE06_unless_they_name_another_method": ["In this host HSE06 traps a hole with no defect, about 0.24 eV from its band's edge. So a defect binds one only by as much as its level is deeper than that.", "Some of these results are doubtful; see the notes after them."], "band_gap_eV": {"HSE06": 4.21, "DD-r²SCAN": 5.54, "HISS": 5.39, "r²SCAN": 3.02}, "level_above_valence_band_eV": {"HSE06": 2.87, "DD-r²SCAN": 3.72, "HISS": 3.6, "r²SCAN": 2.09}, "distance_between_the_minima_u½Å": {"HSE06": 2.33, "DD-r²SCAN": 2.43, "HISS": 2.53, "r²SCAN": 2.24}, "longest_move_of_an_atom_Å": {"HSE06": 0.17, "DD-r²SCAN": 0.19, "HISS": 0.2, "r²SCAN": 0.16}, "part_of_each_relaxation_energy_from_ions_beyond_the_cell_eV": 0.3, "states": [{"charge": 0, "net_spin_μB": 1, "structure_in_HSE06": "One C lies on a 4-fold site of O, with 1 Si at 1.80 Å and 3 Ga at 1.98 to 2.28 Å. Those two atoms are 1.80 Å apart.", "relaxation_energy_eV": {"HSE06": 1.11, "DD-r²SCAN": 1.2, "HISS": 1.25, "r²SCAN": 1.01}, "phonon_energy_meV": {"HSE06": 35, "DD-r²SCAN": 35, "HISS": 34, "r²SCAN": 34}, "Huang_Rhys_factor": {"HSE06": 27.0, "DD-r²SCAN": 30.0, "HISS": 32.0, "r²SCAN": 25.0}}, {"charge": -1, "net_spin_μB": 0, "structure_in_HSE06": "One C lies on a 4-fold site of O, with 1 Si at 1.77 Å and 3 Ga at 1.95 to 2.00 Å. One Si lies on a 4-fold site of Ga, with 3 O at 1.69 Å and 1 C at 1.77 Å. Those two atoms are 1.77 Å apart.", "relaxation_energy_eV": {"HSE06": 1.23, "DD-r²SCAN": 1.34, "HISS": 1.42, "r²SCAN": 1.13}, "phonon_energy_meV": {"HSE06": 41, "DD-r²SCAN": 42, "HISS": 43, "r²SCAN": 40}, "Huang_Rhys_factor": {"HSE06": 26.0, "DD-r²SCAN": 28.0, "HISS": 30.0, "r²SCAN": 24.0}}], "electron_capture": {"reaction": "C_O–Si_Ga(0) + e⁻ → C_O–Si_Ga(-1)", "centre": "neutral", "energy_released_eV": {"HSE06": 1.34, "DD-r²SCAN": 1.82, "HISS": 1.79, "r²SCAN": 0.93}, "barrier_on_the_curves_eV": {"HSE06": 0.0, "DD-r²SCAN": 0.04, "HISS": 0.02, "r²SCAN": 0.01}, "Marcus's_barrier_eV": {"HSE06": 0.01, "DD-r²SCAN": 0.06, "HISS": 0.04, "r²SCAN": 0.0}, "emitted_light_eV": {"HSE06": 0.11, "DD-r²SCAN": 0.48, "HISS": 0.37}, "absorbed_light_that_frees_the_carrier_eV": {"HSE06": 2.45, "DD-r²SCAN": 3.02, "HISS": 3.04, "r²SCAN": 1.94}, "doubts_on_the_cross_section": "The coupling along the line is very weak, as it is where symmetry forbids it, so other vibrations, or a band just past the edge, may carry the capture.", "direct_multiphonon_cross_section_at_300_K_cm²": {"HSE06": 2.2e-18, "DD-r²SCAN": 8.5e-19, "HISS": 1.4e-18, "r²SCAN": 1.4e-18}, "its_range_among_the_hybrids_in_decades": 0.4, "in_HSE06": {"coupling_eV_per_u½Å": 0.0006, "coupling_taken_at": "C_O–Si_Ga(-1)", "Sommerfeld_factor_at_300_K": 1.0, "coefficient_at_300_K_cm³_per_s": 4.9e-11, "cross_section_cm²": {"150 K": 3.4e-18, "450 K": 1.6e-18}, "its_activation_energy_near_300_K_eV": -0.02}}, "hole_capture": {"reaction": "C_O–Si_Ga(-1) + h⁺ → C_O–Si_Ga(0)", "centre": "attractive", "energy_released_eV": {"HSE06": 2.87, "DD-r²SCAN": 3.72, "HISS": 3.6, "r²SCAN": 2.09}, "barrier_rests_on_an_extended_curve_in": "HSE06, DD-r²SCAN, HISS and r²SCAN", "Marcus's_barrier_eV": {"HSE06": 0.61, "DD-r²SCAN": 1.18, "HISS": 0.96, "r²SCAN": 0.24}, "emitted_light_eV": {"HSE06": 1.76, "DD-r²SCAN": 2.52, "HISS": 2.35, "r²SCAN": 1.08}, "its_width_at_0_K_eV": {"HSE06": 0.52, "DD-r²SCAN": 0.53, "HISS": 0.54, "r²SCAN": 0.49}, "absorbed_light_that_frees_the_carrier_eV": {"HSE06": 4.1, "DD-r²SCAN": 5.06, "HISS": 5.02}, "doubts_on_the_cross_section": "An attractive centre often captures much faster through its hydrogen-like states.", "direct_multiphonon_cross_section_at_300_K_cm²": {"HSE06": 4.6e-21, "DD-r²SCAN": "under 1e-24", "HISS": "under 1e-24", "r²SCAN": 6.6e-17}, "in_HSE06": {"coupling_eV_per_u½Å": 0.015, "coupling_taken_at": "C_O–Si_Ga(0)", "Sommerfeld_factor_at_300_K": 28.0, "coefficient_at_300_K_cm³_per_s": 2.8e-14, "cross_section_cm²": {"150 K": 1.2e-21, "450 K": 3.2e-20}, "its_activation_energy_near_300_K_eV": 0.1}}, "agreement_between_methods": {"the_level_lies": {"in the gap's upper half": "HSE06, DD-r²SCAN, HISS and r²SCAN"}, "the_lower_barrier_on_the_curves_is": {"the electron's": "HSE06, DD-r²SCAN, HISS and r²SCAN"}, "the_electron's_capture_is": {"inverted": "HSE06, DD-r²SCAN and HISS", "not inverted": "r²SCAN"}, "the_hole's_capture_is": {"inverted": "HSE06, DD-r²SCAN, HISS and r²SCAN"}, "range_of_λ_among_the_hybrids_as_percent_of_its_mean": 13}, "atoms_in_HSE06": {"orbital_that_takes_the_carrier": "By Löwdin's projections at x = 0.5 and one k-point, which can make like atoms differ, it has 57% on C1 (mostly p) and 8% on Ga3 (mostly p), and 2% on the half of the atoms that is furthest from the defect.", "bonds_and_near_distances_that_change_most_Å_from_0_to_-1": ["Ga3–C1 2.284 → 2.002", "O6–Ga3 1.930 → 2.020", "O5–Ga4 2.089 → 2.017", "Ga3–O4 1.990 → 2.062", "Ga1–O4 2.188 → 2.260", "O5–Ga3 2.102 → 2.172"], "columns": "atom | place at x = 0, in Å from the defect's middle | move to x = 1, in Å | moments at x = 0 and 1, in μB | Bader charges likewise", "nearest_atoms": ["C1 | -0.67 0.03 0.60 | 0.00 -0.09 0.08 | 0.55 0.00 | -1.73 -2.09", "Si1 | 0.67 -0.03 -0.60 | -0.05 -0.03 0.08 | 0.06 0.00 | 3.19 3.16", "O1 | 0.28 -0.04 -2.21 | -0.01 -0.01 0.04 | 0.00 0.00 | -1.53 -1.53", "O2 | 1.55 -1.42 -0.34 | 0.03 -0.02 -0.01 | 0.02 0.00 | -1.51 -1.51", "O3 | 1.59 1.34 -0.37 | -0.01 -0.02 0.03 | 0.01 0.00 | -1.51 -1.51", "Ga1 | -2.55 -0.09 -0.01 | 0.07 0.03 -0.02 | 0.03 0.00 | 1.90 1.86", "Ga2 | -0.85 1.40 2.11 | -0.01 -0.03 -0.05 | 0.04 0.00 | 1.93 1.88", "Ga3 | -0.94 -1.58 2.20 | 0.07 0.09 -0.13 | 0.09 0.00 | 1.98 1.89", "O5 | -0.73 -3.09 0.75 | 0.00 -0.10 -0.03 | 0.03 0.00 | -1.34 -1.35", "O6 | -1.21 -3.12 3.33 | 0.03 0.04 -0.05 | 0.00 0.00 | -1.34 -1.34", "Ga4 | -0.89 -4.63 2.16 | 0.01 0.03 -0.01 | 0.00 0.00 | 2.05 2.05"]}, "curves_in_HSE06": {"columns": "x | Q in u½Å | the cell's energy in eV above its own minimum, of C_O–Si_Ga(0) | of C_O–Si_Ga(-1). Brackets mark a point that the curve leaves out, as one charge's electrons are changing their state there or before it, and a dash one that wasn't obtained.", "points": ["-1.88 | -4.39 | 2.594 | –", "-1.37 | -3.19 | 1.394 | (4.046)", "-0.89 | -2.07 | 0.593 | 2.899", "-0.42 | -0.98 | 0.135 | 1.775", "0.00 | 0.00 | 0.000 | 0.937", "0.25 | 0.58 | 0.049 | 0.547", "0.50 | 1.16 | 0.200 | 0.253", "0.75 | 1.75 | 0.456 | 0.066", "1.00 | 2.33 | 0.815 | 0.000", "1.37 | 3.19 | (1.463) | 0.160", "1.70 | 3.97 | – | 0.627", "2.02 | 4.71 | – | 1.432", "2.34 | 5.44 | – | 2.641"]}, "host_crystal": {"primitive_cell_Å": ["0.0000 3.0398 0.0000", "-1.3888 0.0000 5.6410", "6.1283 -1.5199 0.0022"], "supercell_matrix": [[-2, -2, -1], [-4, 1, 0], [1, -1, -2]], "nearest_image_Å": 12.6, "means_over_directions_in_r²SCAN": {"optical_permittivity": 3.78, "static_permittivity": 11.0, "mean_longitudinal_optical_phonon_meV": 80}, "masses_of_one_band_and_valley_in_HSE06": {"electron": {"density_of_states": 0.27, "harmonic_mean": 0.27}, "hole": {"density_of_states": 3.7, "harmonic_mean": 3.6}}}, "notes_on_the_results": {"notes_with_values_in_HSE06_unless_they_name_another_method": ["This C_O–Si_Ga(0) lies 0.72 eV above the lowest that was found at that charge, which lies on site 1 of Ga's 2 kinds (4 O at a mean 1.84 Å in the crystal) and site 3 of O's 3 kinds (3 Ga at a mean 1.87 Å in the crystal). The level between the two charges' lowest states, which needs a change of site, is at 3.59 eV from the valence band's edge."]}, "run_times": ["HSE06 relaxation and search for lower electronic states in our DFT code, 4 runs (170 atoms): 22 to 38 s each on one H100.", "HSE06 in our DFT code: both charges' relaxations, the points of both curves, and the searches for lower electronic states (170 atoms): 196 s on one H100.", "HSE06 relaxation of the perfect supercell, and band edges in the primitive cell, in our DFT code (170 atoms): 19 s on one H200.", "HSE06 electron–phonon couplings with the band edges in our DFT code (170 atoms): 165 s on one H100.", "DD-r²SCAN in our DFT code: both charges' relaxations, the points of both curves, and the searches for lower electronic states (170 atoms): 269 s on one H100.", "DD-r²SCAN relaxation of the perfect supercell, and band edges in the primitive cell, in our DFT code (170 atoms): 17 s on one H200.", "HISS in our DFT code: both charges' relaxations, the points of both curves, and the searches for lower electronic states (170 atoms): 269 s on one H100.", "HISS relaxation of the perfect supercell, and band edges in the primitive cell, in our DFT code (170 atoms): 51 s on one H200.", "r²SCAN in our DFT code: both charges' relaxations, the points of both curves, and the searches for lower electronic states (170 atoms): 1,064 s on 32 vCPUs (AMD EPYC 9755).", "r²SCAN relaxation of the perfect supercell, and band edges in the primitive cell, in our DFT code (170 atoms): 20 s on 32 vCPUs (AMD EPYC)."]}